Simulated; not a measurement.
{"series": "Responses to fields and strains: AlN with n Ca on cation sites and n Sn on cation sites, in a cell of 48 formula units, stress-free", "what_changes": "the number n", "about": "These values are gathered from the members' own records, and the series may have further members that aren't given here. A pair of members is compared in the methods that have both. The methods disagree on it if two put it in opposite orders, each by more than any stated margin, and it's otherwise too close to tell if one is within that margin. Signs are counted likewise. A percentage is null where the mean size is within the margin. Agreement between methods doesn't show that they're right.", "quantities": [{"quantity": "the wurtzite phase's static permittivity along c", "methods_and_checks": ["DFT, for one domain at 0 K, from structures that the learned potential PET-MAD proposed. Each functional has its own relaxations. Against measurements, the static permittivity of stress-free cells in r²SCAN+rVV10 had errors of −35 to +15% (9 values) in AlN and its alloys."], "members": [{"member": "n = 0 (Al48N48)", "r²SCAN+rVV10": 9.15, "r²SCAN": 9.17, "PBEsol": 9.79, "LDA": 9.53, "HSE06": 9.15}, {"member": "n = 2 (Al44Ca2Sn2N48)", "r²SCAN+rVV10": 9.72, "r²SCAN": 9.74, "PBEsol": 10.4, "LDA": 10.12, "HSE06": 9.66}, {"member": "n = 4 (Al40Ca4Sn4N48)", "r²SCAN+rVV10": 10.32, "r²SCAN": 10.37, "PBEsol": 11.09, "LDA": 10.79, "HSE06": 10.24}, {"member": "n = 6 (Al36Ca6Sn6N48)", "r²SCAN+rVV10": 10.55, "r²SCAN": 10.59, "PBEsol": 11.35, "LDA": 11.04, "HSE06": 10.36}, {"member": "n = 8 (Al32Ca8Sn8N48)", "r²SCAN+rVV10": 11.15, "r²SCAN": 11.24, "PBEsol": 11.97, "LDA": 11.6, "HSE06": 11.01}, {"member": "n = 12 (Al24Ca12Sn12N48)", "note": "Its own record lists a doubt. In PBEsol and LDA the wurtzite phase's gap is under 0.6 eV, where a functional's error in the gap can weigh heavily on the responses.", "r²SCAN+rVV10": 12.13, "r²SCAN": 12.13, "PBEsol": 13.13, "LDA": 12.79, "HSE06": 11.65}], "agreement": {"margin": 0.05, "all methods": {"on_each_member's_sign": {"agree": 6, "disagree": 0}, "on_each_pair's_order": {"agree": 15, "disagree": 0}}, "r²SCAN against r²SCAN+rVV10": {"on_each_member's_sign": {"agree": 6, "disagree": 0}, "on_each_pair's_order": {"agree": 15, "disagree": 0}, "mean_difference": 0.0367, "mean_absolute_difference_as_percent_of_the_mean_size": 0.3, "mean_absolute_difference_in_changes_between_members_as_percent_of_their_mean_size": 2.9}, "PBEsol against r²SCAN+rVV10": {"on_each_member's_sign": {"agree": 6, "disagree": 0}, "on_each_pair's_order": {"agree": 15, "disagree": 0}, "mean_difference": 0.785, "mean_absolute_difference_as_percent_of_the_mean_size": 7.5, "mean_absolute_difference_in_changes_between_members_as_percent_of_their_mean_size": 11.6}, "LDA against r²SCAN+rVV10": {"on_each_member's_sign": {"agree": 6, "disagree": 0}, "on_each_pair's_order": {"agree": 15, "disagree": 0}, "mean_difference": 0.475, "mean_absolute_difference_as_percent_of_the_mean_size": 4.5, "mean_absolute_difference_in_changes_between_members_as_percent_of_their_mean_size": 8.7}, "HSE06 against r²SCAN+rVV10": {"on_each_member's_sign": {"agree": 6, "disagree": 0}, "on_each_pair's_order": {"agree": 15, "disagree": 0}, "mean_difference": -0.158, "mean_absolute_difference_as_percent_of_the_mean_size": 1.5, "mean_absolute_difference_in_changes_between_members_as_percent_of_their_mean_size": 14.7}}}, {"quantity": "the wurtzite phase's e33, in C/m²", "methods_and_checks": ["DFT, for one domain at 0 K, from structures that the learned potential PET-MAD proposed. Each functional has its own relaxations. Against measurements, the constants e of stress-free cells in r²SCAN+rVV10 had errors of −13 to +24% (14 values) in AlN and its alloys."], "members": [{"member": "n = 0 (Al48N48)", "r²SCAN+rVV10": 1.51, "r²SCAN": 1.46, "PBEsol": 1.59, "LDA": 1.64, "HSE06": 1.53}, {"member": "n = 2 (Al44Ca2Sn2N48)", "r²SCAN+rVV10": 1.55, "r²SCAN": 1.5, "PBEsol": 1.61, "LDA": 1.68, "HSE06": 1.56}, {"member": "n = 4 (Al40Ca4Sn4N48)", "r²SCAN+rVV10": 1.51, "r²SCAN": 1.46, "PBEsol": 1.57, "LDA": 1.64, "HSE06": 1.51}, {"member": "n = 6 (Al36Ca6Sn6N48)", "r²SCAN+rVV10": 1.52, "r²SCAN": 1.46, "PBEsol": 1.57, "LDA": 1.64, "HSE06": 1.49}, {"member": "n = 8 (Al32Ca8Sn8N48)", "r²SCAN+rVV10": 1.39, "r²SCAN": 1.33, "PBEsol": 1.43, "LDA": 1.52, "HSE06": 1.35}, {"member": "n = 12 (Al24Ca12Sn12N48)", "note": "Its own record lists a doubt. In PBEsol and LDA the wurtzite phase's gap is under 0.6 eV, where a functional's error in the gap can weigh heavily on the responses.", "r²SCAN+rVV10": 1.62, "r²SCAN": 1.54, "PBEsol": 1.62, "LDA": 1.73, "HSE06": 1.54}], "agreement": {"margin": 0.015, "all methods": {"on_each_member's_sign": {"agree": 6, "disagree": 0}, "on_each_pair's_order": {"agree": 10, "disagree": 1, "too_close_to_tell": 4}}, "r²SCAN against r²SCAN+rVV10": {"on_each_member's_sign": {"agree": 6, "disagree": 0}, "on_each_pair's_order": {"agree": 12, "disagree": 0, "too_close_to_tell": 3}, "mean_difference": -0.0583, "mean_absolute_difference_as_percent_of_the_mean_size": 3.8, "mean_absolute_difference_in_changes_between_members_as_percent_of_their_mean_size": 14.8}, "PBEsol against r²SCAN+rVV10": {"on_each_member's_sign": {"agree": 6, "disagree": 0}, "on_each_pair's_order": {"agree": 11, "disagree": 0, "too_close_to_tell": 4}, "mean_difference": 0.0483, "mean_absolute_difference_as_percent_of_the_mean_size": 3.2, "mean_absolute_difference_in_changes_between_members_as_percent_of_their_mean_size": 36.7}, "LDA against r²SCAN+rVV10": {"on_each_member's_sign": {"agree": 6, "disagree": 0}, "on_each_pair's_order": {"agree": 12, "disagree": 0, "too_close_to_tell": 3}, "mean_difference": 0.125, "mean_absolute_difference_as_percent_of_the_mean_size": 8.2, "mean_absolute_difference_in_changes_between_members_as_percent_of_their_mean_size": 10.2}, "HSE06 against r²SCAN+rVV10": {"on_each_member's_sign": {"agree": 6, "disagree": 0}, "on_each_pair's_order": {"agree": 10, "disagree": 1, "too_close_to_tell": 4}, "mean_difference": -0.02, "mean_absolute_difference_as_percent_of_the_mean_size": 2.0, "mean_absolute_difference_in_changes_between_members_as_percent_of_their_mean_size": 53.1}}}, {"quantity": "the wurtzite phase's d33 with its plane clamped, in pm/V", "methods_and_checks": ["DFT, for one domain at 0 K, from structures that the learned potential PET-MAD proposed. Each functional has its own relaxations. Against measurements, the constants d of stress-free cells in r²SCAN+rVV10 had errors of −22 to +28% (9 values) in AlN and its alloys."], "members": [{"member": "n = 0 (Al48N48)", "r²SCAN+rVV10": 3.92, "r²SCAN": 3.81, "PBEsol": 4.48, "LDA": 4.43, "HSE06": 4.02}, {"member": "n = 2 (Al44Ca2Sn2N48)", "r²SCAN+rVV10": 4.47, "r²SCAN": 4.34, "PBEsol": 5.03, "LDA": 5.0, "HSE06": 4.52}, {"member": "n = 4 (Al40Ca4Sn4N48)", "r²SCAN+rVV10": 4.78, "r²SCAN": 4.63, "PBEsol": 5.39, "LDA": 5.37, "HSE06": 4.81}, {"member": "n = 6 (Al36Ca6Sn6N48)", "r²SCAN+rVV10": 5.3, "r²SCAN": 5.11, "PBEsol": 5.9, "LDA": 5.91, "HSE06": 5.2}, {"member": "n = 8 (Al32Ca8Sn8N48)", "r²SCAN+rVV10": 5.24, "r²SCAN": 5.02, "PBEsol": 5.78, "LDA": 5.83, "HSE06": 5.08}, {"member": "n = 12 (Al24Ca12Sn12N48)", "note": "Its own record lists a doubt. In PBEsol and LDA the wurtzite phase's gap is under 0.6 eV, where a functional's error in the gap can weigh heavily on the responses.", "r²SCAN+rVV10": 7.48, "r²SCAN": 7.07, "PBEsol": 7.92, "LDA": 8.11, "HSE06": 6.93}], "agreement": {"margin": 0.05, "all methods": {"on_each_member's_sign": {"agree": 6, "disagree": 0}, "on_each_pair's_order": {"agree": 15, "disagree": 0}}, "r²SCAN against r²SCAN+rVV10": {"on_each_member's_sign": {"agree": 6, "disagree": 0}, "on_each_pair's_order": {"agree": 15, "disagree": 0}, "mean_difference": -0.202, "mean_absolute_difference_as_percent_of_the_mean_size": 3.9, "mean_absolute_difference_in_changes_between_members_as_percent_of_their_mean_size": 8.7}, "PBEsol against r²SCAN+rVV10": {"on_each_member's_sign": {"agree": 6, "disagree": 0}, "on_each_pair's_order": {"agree": 15, "disagree": 0}, "mean_difference": 0.552, "mean_absolute_difference_as_percent_of_the_mean_size": 10.6, "mean_absolute_difference_in_changes_between_members_as_percent_of_their_mean_size": 5.0}, "LDA against r²SCAN+rVV10": {"on_each_member's_sign": {"agree": 6, "disagree": 0}, "on_each_pair's_order": {"agree": 15, "disagree": 0}, "mean_difference": 0.577, "mean_absolute_difference_as_percent_of_the_mean_size": 11.1, "mean_absolute_difference_in_changes_between_members_as_percent_of_their_mean_size": 4.0}, "HSE06 against r²SCAN+rVV10": {"on_each_member's_sign": {"agree": 6, "disagree": 0}, "on_each_pair's_order": {"agree": 15, "disagree": 0}, "mean_difference": -0.105, "mean_absolute_difference_as_percent_of_the_mean_size": 3.2, "mean_absolute_difference_in_changes_between_members_as_percent_of_their_mean_size": 19.3}}}, {"quantity": "the wurtzite phase's thickness coupling kt², in %", "methods_and_checks": ["DFT, for one domain at 0 K, from structures that the learned potential PET-MAD proposed. Each functional has its own relaxations. Against measurements, the coupling of stress-free cells in r²SCAN+rVV10 had errors of −4 to +94% (7 values) in AlN and its alloys."], "members": [{"member": "n = 0 (Al48N48)", "r²SCAN+rVV10": 6.8, "r²SCAN": 6.4, "PBEsol": 7.6, "LDA": 7.9, "HSE06": 7.1}, {"member": "n = 2 (Al44Ca2Sn2N48)", "r²SCAN+rVV10": 7.5, "r²SCAN": 7.0, "PBEsol": 8.1, "LDA": 8.6, "HSE06": 7.6}, {"member": "n = 4 (Al40Ca4Sn4N48)", "r²SCAN+rVV10": 7.3, "r²SCAN": 6.9, "PBEsol": 8.0, "LDA": 8.4, "HSE06": 7.4}, {"member": "n = 6 (Al36Ca6Sn6N48)", "r²SCAN+rVV10": 7.9, "r²SCAN": 7.4, "PBEsol": 8.4, "LDA": 9.0, "HSE06": 7.8}, {"member": "n = 8 (Al32Ca8Sn8N48)", "r²SCAN+rVV10": 6.9, "r²SCAN": 6.3, "PBEsol": 7.2, "LDA": 7.9, "HSE06": 6.6}, {"member": "n = 12 (Al24Ca12Sn12N48)", "note": "Its own record lists a doubt. In PBEsol and LDA the wurtzite phase's gap is under 0.6 eV, where a functional's error in the gap can weigh heavily on the responses.", "r²SCAN+rVV10": 10.2, "r²SCAN": 9.2, "PBEsol": 9.9, "LDA": 11.0, "HSE06": 9.4}], "agreement": {"margin": 0.15, "all methods": {"on_each_member's_sign": {"agree": 6, "disagree": 0}, "on_each_pair's_order": {"agree": 13, "disagree": 0, "too_close_to_tell": 2}}, "r²SCAN against r²SCAN+rVV10": {"on_each_member's_sign": {"agree": 6, "disagree": 0}, "on_each_pair's_order": {"agree": 13, "disagree": 0, "too_close_to_tell": 2}, "mean_difference": -0.567, "mean_absolute_difference_as_percent_of_the_mean_size": 7.3, "mean_absolute_difference_in_changes_between_members_as_percent_of_their_mean_size": 17.8}, "PBEsol against r²SCAN+rVV10": {"on_each_member's_sign": {"agree": 6, "disagree": 0}, "on_each_pair's_order": {"agree": 13, "disagree": 0, "too_close_to_tell": 2}, "mean_difference": 0.433, "mean_absolute_difference_as_percent_of_the_mean_size": 6.9, "mean_absolute_difference_in_changes_between_members_as_percent_of_their_mean_size": 33.7}, "LDA against r²SCAN+rVV10": {"on_each_member's_sign": {"agree": 6, "disagree": 0}, "on_each_pair's_order": {"agree": 14, "disagree": 0, "too_close_to_tell": 1}, "mean_difference": 1.03, "mean_absolute_difference_as_percent_of_the_mean_size": 13.3, "mean_absolute_difference_in_changes_between_members_as_percent_of_their_mean_size": 8.9}, "HSE06 against r²SCAN+rVV10": {"on_each_member's_sign": {"agree": 6, "disagree": 0}, "on_each_pair's_order": {"agree": 14, "disagree": 0, "too_close_to_tell": 1}, "mean_difference": -0.117, "mean_absolute_difference_as_percent_of_the_mean_size": 3.6, "mean_absolute_difference_in_changes_between_members_as_percent_of_their_mean_size": 34.2}}}, {"quantity": "the wurtzite phase's C33, in GPa", "methods_and_checks": ["DFT, for one domain at 0 K, from structures that the learned potential PET-MAD proposed. Each functional has its own relaxations. Against measurements, the stiffness of stress-free cells in r²SCAN+rVV10 had errors of −16 to +14% (19 values) in AlN and its alloys."], "members": [{"member": "n = 0 (Al48N48)", "r²SCAN+rVV10": 384.0, "r²SCAN": 384.0, "PBEsol": 354.0, "LDA": 371.0, "HSE06": 381.0}, {"member": "n = 2 (Al44Ca2Sn2N48)", "r²SCAN+rVV10": 347.0, "r²SCAN": 346.0, "PBEsol": 321.0, "LDA": 335.0, "HSE06": 345.0}, {"member": "n = 4 (Al40Ca4Sn4N48)", "r²SCAN+rVV10": 316.0, "r²SCAN": 315.0, "PBEsol": 292.0, "LDA": 306.0, "HSE06": 314.0}, {"member": "n = 6 (Al36Ca6Sn6N48)", "r²SCAN+rVV10": 286.0, "r²SCAN": 285.0, "PBEsol": 266.0, "LDA": 278.0, "HSE06": 286.0}, {"member": "n = 8 (Al32Ca8Sn8N48)", "r²SCAN+rVV10": 266.0, "r²SCAN": 264.0, "PBEsol": 248.0, "LDA": 260.0, "HSE06": 266.0}, {"member": "n = 12 (Al24Ca12Sn12N48)", "note": "Its own record lists a doubt. In PBEsol and LDA the wurtzite phase's gap is under 0.6 eV, where a functional's error in the gap can weigh heavily on the responses.", "r²SCAN+rVV10": 217.0, "r²SCAN": 217.0, "PBEsol": 204.0, "LDA": 213.0, "HSE06": 222.0}], "agreement": {"margin": 1.5, "all methods": {"on_each_member's_sign": {"agree": 6, "disagree": 0}, "on_each_pair's_order": {"agree": 15, "disagree": 0}}, "r²SCAN against r²SCAN+rVV10": {"on_each_member's_sign": {"agree": 6, "disagree": 0}, "on_each_pair's_order": {"agree": 15, "disagree": 0}, "mean_difference": -0.833, "mean_absolute_difference_as_percent_of_the_mean_size": 0.3, "mean_absolute_difference_in_changes_between_members_as_percent_of_their_mean_size": 1.2}, "PBEsol against r²SCAN+rVV10": {"on_each_member's_sign": {"agree": 6, "disagree": 0}, "on_each_pair's_order": {"agree": 15, "disagree": 0}, "mean_difference": -21.8, "mean_absolute_difference_as_percent_of_the_mean_size": 7.2, "mean_absolute_difference_in_changes_between_members_as_percent_of_their_mean_size": 10.2}, "LDA against r²SCAN+rVV10": {"on_each_member's_sign": {"agree": 6, "disagree": 0}, "on_each_pair's_order": {"agree": 15, "disagree": 0}, "mean_difference": -8.83, "mean_absolute_difference_as_percent_of_the_mean_size": 2.9, "mean_absolute_difference_in_changes_between_members_as_percent_of_their_mean_size": 5.9}, "HSE06 against r²SCAN+rVV10": {"on_each_member's_sign": {"agree": 6, "disagree": 0}, "on_each_pair's_order": {"agree": 15, "disagree": 0}, "mean_difference": -0.333, "mean_absolute_difference_as_percent_of_the_mean_size": 0.7, "mean_absolute_difference_in_changes_between_members_as_percent_of_their_mean_size": 4.3}}}]}